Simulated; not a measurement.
{"formula": "SrO3", "space_group": "Aea2", "property": "Bader charges", "method": {"name": "r²SCAN, with Bader's analysis of the density", "program": "our DFT code", "known_error": "In our tests on over 100 crystals, our DFT code's and VASP's mean charges of an element differed by 0.01 e in the median, and by about 0.3 e at most, in perchlorates, where our DFT code's match a calculation with all the electrons."}, "notes": ["Sites are numbered by element in the order of the structure's list, and are given only where an element's atoms differ by 0.05 e or more.", "A Bader charge is not an oxidation state: in a salt it's usually smaller, and in an alloy it also counts how the atoms share the space.", "Our own script averages the atoms' charges, and gives any maximum of the density on a bond between two like atoms of a non-metal or metalloid to those atoms.", "The remaining notes are on the crystal's structure and ground state.", "The gap in r²SCAN is typically 20 to 30% too narrow, by our tests."], "values": {"mean_charges_e": {"Sr": 1.66, "O": -0.55}, "charges_of_unlike_sites_e": {"O1": -0.24, "O2": -0.71}, "mean_basin_volumes_Å3": {"Sr": 16.9, "O": 13.4}}, "structure": {"cell": {"a": 5.862, "b": 6.533, "c": 5.952}, "sites": [["Sr", "4a", 0, 0, 0], ["O", "4a", 0, 0, 0.4729], ["O", "8b", 0.1199, 0.1432, 0.6168]], "relaxed_in": "r²SCAN", "starting_structure": "a calculated one, made by putting other elements into a structure from the Materials Project or the Crystallography Open Database and relaxing it with the learned potential PET-OMat"}, "ground_state": {"method": "r²SCAN", "program": "our DFT code", "energy_above_hull_meV_per_atom": 71, "magnetic_order": "none"}, "run_times": {"this_property": ["Our DFT code, r²SCAN single point with Bader charges (8 atoms, 392 k-points): 12 s on 4 vCPUs (AMD EPYC)."]}}